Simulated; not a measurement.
{"property": "core-level binding energies and their shifts (XPS)", "surface": "amorphous Ta₂O₅ with 4.7 OH per nm²", "species": "What this step leaves on the surface.", "step": "Co-reactant's ligand exchange, on amorphous Ta₂O₅ with 4.7 OH per nm²: first Hf(NEtMe)₄ binds at O–H and loses NEtMe as HNEtMe; and in this step H₂O replaces the grafted group's NEtMe with OH, releasing HNEtMe", "equation": "O–Hf(NEtMe)₃* + H₂O → O–Hf(NEtMe)₂(OH)* + HNEtMe", "notation": "A star marks what is bound to the surface. The atoms before a grafted atom count the surface's hydrogens that its ligands have taken, and it may be bonded to more. NEtMe is ethylmethylamido.", "molecules": ["Hf(NEtMe)₄, tetrakis(ethylmethylamido)hafnium (TEMAH)", "H₂O, water", "HNEtMe, ethylmethylamine"], "structure_from": "r²SCAN+rVV10 in our DFT code relaxed it, after a search with a learned potential. In that functional the step's energy is -0.63 eV, where a negative one is downhill. That doesn't show that the step occurs, and the product may have lower forms.", "series": ["Core levels after a step on several surfaces: first Hf(NEtMe)₄ binds at X–H and loses NEtMe as HNEtMe; and in this step H₂O replaces the grafted group's NEtMe with OH, releasing HNEtMe, changing the surface", "Core levels after a step on amorphous Ta₂O₅ with 4.7 OH per nm²: first M(NEtMe)₄ binds at O–H and loses NEtMe as HNEtMe; and in this step H₂O replaces the grafted group's NEtMe with OH, releasing HNEtMe, changing the central atom M", "Core levels after a step on amorphous Ta₂O₅ with 4.7 OH per nm²: first HfL₄ binds at O–H and loses L as HL; and in this step H₂O replaces the grafted group's L with OH, releasing HL, changing the ligand L"], "slab": "The slab was cut from a glass that the learned potential PET-MAD-S 1.6 quenched from the melt, and that r²SCAN+rVV10 relaxed to zero stress. Its lower part is held, and carries three split water molecules. That potential placed the water, and annealed the slab, and r²SCAN+rVV10 then chose among several forms. Here its cell has 67 O, 24 Ta, 28 H, Hf, 6 C and 2 N in all, on 1.27 nm², which makes 0.79 of the added species per nm². This is one patch of 1.3 nm² of one glass, whose sites differ from each other and from other patches'. The clean face is metastable, as a rearranged form of a slab of 102 atoms lies about 1.0 eV lower in r²SCAN+rVV10.", "definition": "A binding energy is the energy that takes one electron out of that atom's core shell, with the other electrons relaxed and the nuclei held, as in the main line of an X-ray photoelectron spectrum (XPS). It counts from the clean face's vacuum level, with the substrate's own lines held where they are on the clean face, as spectra are aligned in practice. A measured spectrum counts from the sample's Fermi level, and so lies several eV lower, so it's the distances between the lines here, the substrate's included, that compare with one. A shift is this line less the other, so that a positive one is a higher binding energy. Its initial-state part is the change in the depth of the shell's Kohn–Sham level without a hole, and its final-state part is the rest, which is negative where the hole is better screened. Satellites, multiplets and vibrations are left out.", "method": "Plane-wave PAW DFT in VASP 6.6.1, in r²SCAN, HSE06 and PBEsol, all on that one structure, with a cutoff of 450 eV, real-space projectors, Gaussian smearing of 0.05 eV, the Γ point, and the Coulomb kernel cut off across the vacuum. The PAW files are O, Ta_pv, H, Hf_sv_GW, C and N_GW. Each energy is the difference of two self-consistent total energies, with and without the hole (ΔSCF). The hole is spherical and has no spin, and the rest of the core is frozen. The runs have no spin. The electron leaves the slab. Our own classical correction turns the thin slab, with a hole in every cell, into a thick solid with one hole. It treats the hole as a charge in a layered dielectric (after Komsa and Pasquarello, Phys. Rev. Lett. 110, 095505, 2013), whose permittivity is the slab's own answer to a field in r²SCAN. With a hole the bands' fillings are held, with few or no empty bands, so VASP's warnings of too few bands and of their order are expected. The energy is minimised until a step gains under 3 meV, or for at most 16 steps (twice, if those still gain over 30), in PBEsol from the ground state's orbitals, and then in each other functional from the last one's. That aims at the state which grows out of the ground state, though where the hole pulls an empty level down, electrons can drift into it. Charges are Bader's, from critic2, and count the hole's own. They're only a rough guide to a shift, since a hole makes its atom's basin swell, and the border between two atoms of one element moves easily. So a species' gain of Bader electrons overstates what the hole draws from the slab, most of all where its atom is bonded to the surface. A bond here is a distance within about 0.4 Å of the sum of two covalent radii.", "scale": "The calculation gives only differences, so each functional is made to match one measured line of each element, which no shift depends on: Hf 4f7/2 at 14.2 eV from the Fermi level in hafnium (as given by the X-Ray Data Booklet), with HSE06 made to match r²SCAN on HfCl4 gas instead; O 1s at 539.9 eV in H2O gas (as given by Ozaki et al., 2016); N 1s at 405.52 eV in NH3 gas (as given by Jana and Herbert, 2023); C 1s at 290.84 eV in CH4 gas (as given by Wang and Chong, 2025); Ta 4f7/2 at 21.6 eV from the Fermi level in tantalum (as given by the X-Ray Data Booklet), with HSE06 made to match r²SCAN on TaCl5 gas instead. ", "known_errors": "Our lab check was on OH, water and small molecules on oxides, half of them on TiO₂. r²SCAN missed 14 measured shifts between two lines of one element in one sample by 0.30 eV on average, or 11% of their mean size (HSE06 by 0.31 eV and PBEsol by 0.29 eV), and by 1.1 at most, and had the right sign in 14 of the 14 of 0.2 eV or more. It missed 4 distances between lines of unlike elements by 0.34 eV on average, or 0.16% (HSE06 by 0.26 eV and PBEsol by 0.53 eV), and by 0.5 at most. That met our own marks. It had no case like this one, with such a species on this sort of substrate, so these values' errors may be larger. A transition metal's own line in a compound is less sure: r²SCAN missed 6 measured shifts of Ti, Cr, Fe and Co between gases by 0.45 eV on average, or 18% (HSE06 by 0.30 eV). The scale of Hf and Ta is set in a metallic crystal, and carries over to other materials less well. On such scales r²SCAN's binding energies of gases were off from measurements by -0.1 to +0.1 eV for Sn, -1.2 to -0.3 eV for Ti, -1.1 to -0.3 eV for Cr, +0.3 to +0.4 eV for Fe and +0.2 to +0.9 eV for Co (at most 0.3%), and no other element was tested. A distance between such a line and another element's has that error too, and shifts between like compounds should be surer. On the molecules by which we chose the PAW files, r²SCAN's shifts differed on average from those of all-electron PySCF, whose whole core relaxes, by 0.04 eV for Hf (2%; 3 molecules; 0.25 eV in the final-state part alone), 0.03 eV for O (2%; 8 molecules; 0.05 eV in the final-state part alone), 0.04 eV for N (1%; 8 molecules; 0.02 eV in the final-state part alone), 0.05 eV for C (1%; 10 molecules; 0.03 eV in the final-state part alone) and 0.19 eV for Ta (6%; 3 molecules; 0.07 eV in the final-state part alone). In tests on a few insulators and semiconductors, a line moved by 0.03 eV on average and 0.16 at most with the holes twice as far apart, at the same coverage (21 holes, in PBEsol); by 0.03 eV on average and 0.10 at most with a thicker slab (9 holes, in PBEsol); by 0.01 eV on average and 0.08 at most with a finer k-mesh (15 holes, in PBEsol); by 0.03 eV on average and 0.13 at most with a cutoff of 600 eV and exact projectors (9 holes, in r²SCAN). Between our thin slabs of one compound, the distance of the substrate's own lines from each other varies by up to about 0.4 eV (0.7 in SrTiO₃). No shift of a surface species from a free molecule was checked against measurements, and such a one also has the error of the face's vacuum level. The lines are for this coverage, and include the field of the species in the other cells. In three PBEsol tests outside metals, a quarter of the coverage moved a line by 0.14 to 0.37 eV, or 14 to 27% of the species' change to the vacuum level. A line also depends on its structure: bonds 0.02 Å shorter moved one molecule's Hf 4f by 0.22 eV.", "substrate": {"about": "Its own lines are of a hole on one atom near the clean slab's middle, which is only 6 Å under its outermost atoms, moved by their initial-state shifts to the mean of that element's atoms there.", "binding_energy_eV": {"Ta 4f7/2": {"r²SCAN": 31.09, "HSE06": 31.19, "PBEsol": 30.48}, "O 1s": {"r²SCAN": 535.23, "HSE06": 535.32, "PBEsol": 535.34}}, "standard_deviation_of_those_atoms'_levels_in_r²SCAN_eV": {"Ta": 0.24, "O": 0.39}, "electronic_permittivity_in_the_slab's_middle_in_r²SCAN": 4.7, "change_of_the_vacuum_level_from_the_clean_face's_in_r²SCAN_eV": -0.09}, "lines": [{"line": "Hf 4f7/2", "atom": "Hf1", "which_is": "Hf in C6H17HfN2O, bonded to 2 N and O, and to 2 O of the surface", "atoms_like_it_with_itself": 1, "bond_lengths_ang": {"N": [2.0, 2.03], "O": [2.06], "surface O": [2.15, 2.16]}, "height_over_the_clean_face's_outermost_heavy_atom_ang": 0.1, "binding_energy_eV": {"r²SCAN": 20.44, "HSE06": 20.45, "PBEsol": 20.11}, "shifts": [{"from": "free Hf(NEtMe)4's Hf bonded to 4 N", "eV": {"r²SCAN": 0.31, "HSE06": 0.33, "PBEsol": 0.25}, "initial-state_part_in_r²SCAN_eV": 0.92, "final-state_part_in_r²SCAN_eV": -0.61}], "in_r²SCAN": {"bader_charge_without_and_with_the_hole_e": [2.49, 2.56], "species'_gain_of_bader_electrons_with_the_hole": 0.26, "correction_for_the_hole's_images_already_included_eV": 2.87}}, {"line": "O 1s", "atom": "O2", "which_is": "O in C6H17HfN2O, bonded to H and Hf", "atoms_like_it_with_itself": 1, "bond_lengths_ang": {"H": [0.96], "Hf": [2.06]}, "hydrogen_bonds": ["accepted from O, 1.77 Å from the H", "accepted from O, 2.01 Å from the H"], "height_over_the_clean_face's_outermost_heavy_atom_ang": 0.3, "binding_energy_eV": {"r²SCAN": 536.16, "HSE06": 536.14, "PBEsol": 536.2}, "shifts": [{"from": "the substrate's own line", "eV": {"r²SCAN": 0.93, "HSE06": 0.83, "PBEsol": 0.85}, "initial-state_part_in_r²SCAN_eV": -0.42, "final-state_part_in_r²SCAN_eV": 1.35}, {"from": "free H2O's O bonded to 2 H", "eV": {"r²SCAN": -3.74, "HSE06": -3.76, "PBEsol": -3.7}, "initial-state_part_in_r²SCAN_eV": -0.65, "final-state_part_in_r²SCAN_eV": -3.09}], "in_r²SCAN": {"bader_charge_without_and_with_the_hole_e": [-1.29, -0.84], "species'_gain_of_bader_electrons_with_the_hole": 0.15, "correction_for_the_hole's_images_already_included_eV": 2.83}}, {"line": "N 1s", "atom": "N3", "which_is": "N in C6H17HfN2O, bonded to 2 C and Hf", "atoms_like_it_with_itself": 2, "bond_lengths_ang": {"C": [1.45, 1.45], "Hf": [2.03]}, "height_over_the_clean_face's_outermost_heavy_atom_ang": 1.0, "binding_energy_eV": {"r²SCAN": 402.07, "HSE06": 402.13, "PBEsol": 402.24}, "shifts": [{"from": "free Hf(NEtMe)4's N bonded to 2 C and Hf", "eV": {"r²SCAN": -0.68, "HSE06": -0.68, "PBEsol": -0.69}, "initial-state_part_in_r²SCAN_eV": 0.05, "final-state_part_in_r²SCAN_eV": -0.73}], "in_r²SCAN": {"bader_charge_without_and_with_the_hole_e": [-1.31, -1.2], "species'_gain_of_bader_electrons_with_the_hole": 0.13, "range_of_the_like_atoms'_initial-state_shifts_from_this_one_eV": [0.0, 0.09], "correction_for_the_hole's_images_already_included_eV": 2.91}}, {"line": "C 1s", "atom": "C4", "which_is": "C in C6H17HfN2O, bonded to 2 H, N and C", "atoms_like_it_with_itself": 2, "bond_lengths_ang": {"H": [1.1, 1.1], "N": [1.45], "C": [1.53]}, "height_over_the_clean_face's_outermost_heavy_atom_ang": 0.8, "binding_energy_eV": {"r²SCAN": 290.0, "HSE06": 290.05, "PBEsol": 290.0}, "shifts": [{"from": "free Hf(NEtMe)4's C bonded to 2 H, N and C", "eV": {"r²SCAN": -0.82, "HSE06": -0.81, "PBEsol": -0.84}, "initial-state_part_in_r²SCAN_eV": 0.05, "final-state_part_in_r²SCAN_eV": -0.87}], "in_r²SCAN": {"bader_charge_without_and_with_the_hole_e": [0.46, -0.73], "species'_gain_of_bader_electrons_with_the_hole": 0.1, "correction_for_the_hole's_images_already_included_eV": 2.91}}, {"line": "C 1s", "atom": "C5", "which_is": "C in C6H17HfN2O, bonded to 3 H and N", "atoms_like_it_with_itself": 2, "bond_lengths_ang": {"H": [1.09, 1.1, 1.1], "N": [1.45]}, "height_over_the_clean_face's_outermost_heavy_atom_ang": 1.6, "binding_energy_eV": {"r²SCAN": 290.05, "HSE06": 290.08, "PBEsol": 290.02}, "shifts": [{"from": "free Hf(NEtMe)4's C bonded to 3 H and N (the mean of 4 such atoms, at 290.79 eV in r²SCAN, which lie from 290.73 to 290.92)", "eV": {"r²SCAN": -0.74, "HSE06": -0.74, "PBEsol": -0.75}, "initial-state_part_in_r²SCAN_eV": -0.06, "final-state_part_in_r²SCAN_eV": -0.68}], "in_r²SCAN": {"bader_charge_without_and_with_the_hole_e": [0.35, -0.73], "species'_gain_of_bader_electrons_with_the_hole": 0.09, "correction_for_the_hole's_images_already_included_eV": 2.98}}, {"line": "C 1s", "atom": "C6", "which_is": "C in C6H17HfN2O, bonded to 3 H and C", "atoms_like_it_with_itself": 2, "bond_lengths_ang": {"H": [1.09, 1.09, 1.09], "C": [1.53]}, "height_over_the_clean_face's_outermost_heavy_atom_ang": 1.2, "binding_energy_eV": {"r²SCAN": 289.34, "HSE06": 289.37, "PBEsol": 289.34}, "shifts": [{"from": "free Hf(NEtMe)4's C bonded to 3 H and C", "eV": {"r²SCAN": -0.77, "HSE06": -0.75, "PBEsol": -0.77}, "initial-state_part_in_r²SCAN_eV": -0.06, "final-state_part_in_r²SCAN_eV": -0.71}], "in_r²SCAN": {"bader_charge_without_and_with_the_hole_e": [0.01, -1.1], "species'_gain_of_bader_electrons_with_the_hole": 0.06, "range_of_the_like_atoms'_initial-state_shifts_from_this_one_eV": [0.0, 0.2], "correction_for_the_hole's_images_already_included_eV": 2.96}}, {"line": "O 1s", "atom": "O7", "which_is": "surface O bonded to H and Ta, and to Hf of the species", "atoms_like_it_with_itself": 1, "bond_lengths_ang": {"H": [0.97], "Ta": [2.08], "species Hf": [2.15]}, "hydrogen_bonds": ["donated to O, 2.18 Å from the H"], "height_over_the_clean_face's_outermost_heavy_atom_ang": -1.1, "binding_energy_eV": {"r²SCAN": 536.36, "HSE06": 536.4, "PBEsol": 536.34}, "shifts": [{"from": "the substrate's own line", "eV": {"r²SCAN": 1.13, "HSE06": 1.09, "PBEsol": 1.0}, "initial-state_part_in_r²SCAN_eV": 0.18, "final-state_part_in_r²SCAN_eV": 0.95}], "in_r²SCAN": {"bader_charge_without_and_with_the_hole_e": [-1.32, null], "correction_for_the_hole's_images_already_included_eV": 2.64}}, {"line": "O 1s", "atom": "O8", "which_is": "surface O bonded to 2 Ta, and to Hf of the species", "atoms_like_it_with_itself": 1, "bond_lengths_ang": {"Ta": [2.0, 2.07], "species Hf": [2.16]}, "height_over_the_clean_face's_outermost_heavy_atom_ang": -1.7, "binding_energy_eV": {"r²SCAN": 535.13, "HSE06": 535.19, "PBEsol": 535.2}, "shifts": [{"from": "the substrate's own line", "eV": {"r²SCAN": -0.11, "HSE06": -0.13, "PBEsol": -0.14}, "initial-state_part_in_r²SCAN_eV": -0.23, "final-state_part_in_r²SCAN_eV": 0.12}], "in_r²SCAN": {"bader_charge_without_and_with_the_hole_e": [-1.28, -0.79], "correction_for_the_hole's_images_already_included_eV": 2.58}}], "agreement_of_the_functionals": {"shifts_whose_sign_they_agree_on": 9, "shifts_whose_sign_they_disagree_on": 0, "their_mean_span": "0.05 eV, or 5% of the shifts' mean size"}, "clean_face's_top_atoms'_binding_energies_in_r²SCAN_eV": ["O bonded to H and Ta, 1.2 Å deep: 535.55", "O bonded to H and Ta, 0.3 Å deep: 537.35", "O bonded to H and 2 Ta, 1.8 Å deep: 536.95", "O bonded to 2 Ta, 3.0 Å deep: 535.31", "O bonded to 3 Ta, 2.8 Å deep: 535.59"], "structure": {"about": "In Å, with z along the outward normal. The atoms with lines are numbered, and the rest of the species and the slab's nearest atoms follow.", "cell_ang": [[11.128, 0.0, 0.0], [-0.443, 11.412, 0.0], [0.0, 0.0, 26.0]], "atoms": ["Hf1 0.00 0.00 0.00", "O2 1.98 0.50 0.18", "N3 0.30 -1.81 0.85", "C4 1.46 -2.67 0.68", "C5 -0.83 -2.51 1.45", "C6 -3.51 1.50 1.04", "O7 -1.59 -0.76 -1.23", "O8 0.09 1.06 -1.88", "C 2.24 -2.89 1.98", "H 2.54 -1.93 2.41", "H 1.64 -3.41 2.72", "H 3.14 -3.47 1.80", "H 1.14 -3.64 0.27", "H 2.13 -2.22 -0.07", "H -1.69 -1.84 1.54", "H -1.14 -3.37 0.84", "H -0.60 -2.88 2.46", "C -2.04 1.90 0.87", "N -1.10 0.92 1.40", "C -1.07 0.83 2.84", "H -3.78 1.41 2.10", "H -3.69 0.54 0.56", "H -4.16 2.25 0.59", "H -1.85 2.03 -0.21", "H -1.85 2.88 1.32", "H -0.31 0.11 3.15", "H -2.03 0.51 3.26", "H -0.82 1.80 3.30", "H 2.56 0.05 0.80", "H -1.95 -1.67 -1.25", "H 2.75 1.33 -1.17", "Ta -1.06 -0.04 -3.10", "H 1.43 2.43 0.38", "Ta 0.83 2.99 -2.08", "H 2.82 6.13 0.17", "O 0.57 -1.38 -2.82", "O 3.00 6.73 -0.56", "O 2.74 1.99 -1.91", "O -2.07 -1.50 -3.76", "O 0.86 3.00 -0.16", "O -0.91 3.52 -2.60", "O -2.32 1.35 -3.20", "O 1.47 2.56 -3.88", "O -0.26 0.37 -4.79", "O -2.80 -3.40 -2.26", "O 0.66 7.08 -2.84", "O 2.76 8.39 -2.99", "Ta 2.40 6.44 -2.33", "H -3.26 -4.12 -1.80", "Ta 3.04 1.50 -3.89"]}, "run_times": ["the ground state of a slab in VASP, in PBEsol and then r²SCAN and then HSE06, with its answer to a field (128 atoms): 1,931 s on 16 vCPUs (AMD EPYC).", "a core hole of a slab in VASP, in PBEsol and then r²SCAN and then HSE06, 8 runs (128 atoms): 1,001 to 1,700 s each on 16 vCPUs (AMD EPYC, Intel Xeon)."]}